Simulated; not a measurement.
{"title": "Electromigration: the electrons' wind on dissolved Al as it jumps into a vacancy of Ag", "method": "Plane-wave PAW DFT, at 570 eV with a Fermi–Dirac smearing of 0.1 eV and no spin–orbit coupling, in a cell of 64 sites at the cold lattice. r²SCAN relaxed this named jump's ends, from shaken starts, and its path, by a nudged elastic band of five images, and searched its start and top for lower electronic states. Other routes through the crystal weren't searched here. On a spline through that band, and with no further relaxation, 11 images (half of them by symmetry) gave self-consistent Hamiltonians on 5×5×5 k-points, which the program projected on s, p and d orbitals on 2×2×2. The highest energy is that of a parabola through the top three. The wind is from our own script, and not from that program. It sets each Hamiltonian into the infinite crystal, solves for the scattered waves at the Fermi level (broadened by 0.06 eV) to all orders, fills them as a current would with one relaxation time for all, and sums their work on the atom and its yielding neighbours. Between images it interpolates the Hamiltonians by a cubic, and takes more points of that wherever the force peaks. PBEsol, RPBE and LAK take the same path, scaled to each one's own volume of the crystal, and start from the same spin state. This is a jump in the bulk, whereas atoms in a thin line mostly move along its boundaries and faces. LAK's energies aren't given.", "our tests": "From cells of 64 sites to ones of 108 or 125, r²SCAN's K changed by 1 to 11% for the own atoms of Al, Cu and Mo, by 9 µΩ·cm (over half of a value near zero) for Rh's, and by 40% for Ni in NiAl. From about 100 sites to twice as many, it changed by 7% for that jump and by 4% for one of Al in CuAl2. Twice as many images changed it by 2% or less for Mn in Cu and Nb in Al3Nb, by 3 and 12 µΩ·cm (17% and nearly all, of values near zero) for Ir in IrAl and Rh in RhSi, and by 6 to 48% for Co in Cu, Rh, Ir, W and Co2Si, whose electronic state seems to switch on the way. A band of 11 images changed it by at most 5% in five crooked jumps, and twice the broadening raised Mo's by 11%. On unrelaxed jumps in PBEsol, a rough second route through the program's own linear response gave the force at the top within about 15% in Cu and Al and 35% in Mo. The single relaxation time is untested, and matters most where electrons and holes nearly cancel.", "lab check": "This method missed its lab check. Against 14 firmly measured effective charges times resistivities, nearly all in noble or simple metals, the main method had the wrong sign in 1 (sodium, whose cold cell distorted), and erred by a factor of 1.7 on average, with a wrong sign counted as tenfold. Against 14 less certain ones it had the wrong sign in 4, and the factor was 3.3. In transition metals its sign was wrong in 3 of 4. Most measurements include the direct force, and laboratories differ severalfold. We found none for Ru, Mo, Rh, Ir, W or a compound.", "host": {"formula": "Ag", "structure": "fcc", "space group": "Fm-3m (225)", "a, b and c in r²SCAN, Å": [4.105, 4.105, 4.105]}, "jump": {"sites": "from the Ag site to another", "length, Å": 2.9, "in units of a, b and c": [0.0, 0.5, 0.5]}, "result": {"about": "K is the current's work over the whole jump, divided by the jump's length, the charge e and the current density. It's negative where the atom is pushed along the electrons' flow, towards the anode, and K over the metal's resistivity is the wind's part of this jump's effective charge Z*. The field's direct force isn't in it. An element's measured Z* combines all the jumps that carry it through the crystal, and a solute's also has the flow of vacancies around it.", "the wind's coefficient K, in µΩ·cm, for a current along the jump": {"r²SCAN": -279, "PBEsol": -224, "RPBE": -303, "LAK": -393}, "K with the Fermi level 0.05 eV lower and higher, in r²SCAN": [-280, -278], "direction": "As calculated, with the current along the jump, the wind pushes it along the electrons' flow in each method, and their range is 56% of their mean.", "the size of its mean force at 10 MA/cm², in r²SCAN, eV/µm": 0.28, "the highest energy over the start, with no current, eV": {"r²SCAN": 0.46, "PBEsol": 0.52, "RPBE": 0.42}, "rates": {"about": "The common logarithm of (kT/h) exp(−E/kT), per second, for this jump once the vacancy is there, with the highest energy as E. The prefactor is assumed, so it may be a power of ten or two off. In our tests, larger cells changed such barriers by up to 7%, or by up to about 2.5 powers of ten at 105 °C.", "105 °C": {"r²SCAN": 6.8, "PBEsol": 6.0, "RPBE": 7.3}, "400 °C": {"r²SCAN": 9.7, "PBEsol": 9.3, "RPBE": 10.0}}}, "along the path, in r²SCAN": {"the atom's progress along the jump at each image, Å": [0.0, 0.26, 0.53, 0.84, 1.14, 1.45, 1.76, 2.07, 2.37, 2.65, 2.9], "energy at each image, eV": [0.0, 0.05, 0.18, 0.32, 0.43, 0.46, 0.43, 0.32, 0.18, 0.05, 0.0], "K in each stretch between images, µΩ·cm": [-232, -253, -281, -304, -314, -314, -304, -281, -252, -231], "its nearest atoms in r²SCAN, Å": {"at the start": ["4 Ag at 2.83", "3 Ag at 2.87", "3 Ag at 2.88", "1 Ag at 2.89"], "at the top": ["4 Ag at 2.58"]}, "the whole defect's resistivity, µΩ·cm per at.%": {"by our script, with Ziman's formula, along the jump": {"at the start": 4.23, "at the middle image": 5.52}, "at the start, as a mean over directions": {"by that formula": 3.58, "by the program's own solver, in r²SCAN": 3.45}}}, "series": ["The electrons' wind on dissolved Al in conductors for wiring", "The electrons' wind on atoms that jump 2.90 Å into a vacancy of Ag"], "structures, in r²SCAN": {"crystal": {"primitive vectors, Å": [[0.0, 2.0523, 2.0523], [2.0523, 0.0, 2.0523], [2.0523, 2.0523, 0.0]], "atoms, Å": ["Ag 0 0 0"], "supercell, in primitive vectors": [[4, 0, 0], [0, 4, 0], [0, 0, 4]]}, "the jump's two sites, Å": [[0.0, 0.0, 0.0], [0.0, 2.0523, 2.0523]], "the atom and its nearest at the start, from its first site": ["Al 0.004 -0.002 0.001", "Ag -1.967 0.037 2.025", "Ag 1.974 0.035 2.027", "Ag 1.974 2.025 0.037", "Ag -1.967 2.028 0.034", "Ag 0.001 -2.026 2.031", "Ag 0.005 2.029 -2.026", "Ag -0.003 -2.03 -2.03", "Ag 2.038 -2.039 0", "Ag 2.038 -0.001 -2.037", "Ag -2.04 -2.037 0.001", "Ag -2.039 0 -2.039", "Ag 4.104 0.006 0.007", "Ag 0.003 0.024 4.102", "Ag 0.003 4.102 0.025", "Ag -4.102 0.008 0.005", "Ag -0.004 -4.115 0.002", "Ag -0.002 0.002 -4.115"], "the atom and its nearest at the top, from its first site": ["Al 0 1.026 1.026", "Ag 2.143 2.043 0.007", "Ag -2.143 0.009 2.046", "Ag 2.143 0.004 2.048", "Ag -2.143 2.049 0.005", "Ag 0 1.982 -1.944", "Ag 0 0.071 3.996", "Ag -0.002 -1.947 1.987", "Ag 0.002 3.999 0.065", "Ag -2.048 4.076 2.058", "Ag 2.048 -2.023 -0.006", "Ag -2.051 -2.024 -0.005", "Ag -2.05 2.058 4.076", "Ag 2.05 -0.006 -2.024", "Ag -2.052 -0.006 -2.024", "Ag 2.051 4.076 2.057", "Ag 2.052 2.058 4.076", "Ag -0.001 -2.014 -2.015", "Ag 0.001 4.067 4.067"]}, "run_times": ["r²SCAN relaxation of the perfect crystal (1 atoms): 7 s on 8 vCPUs (AMD EPYC).", "r²SCAN relaxations and nudged elastic band in the DFT code (63 atoms): 4,252 s on 16 vCPUs (Intel Xeon).", "r²SCAN single points along a jump, with their models in local orbitals, in the DFT code (63 atoms): 2,064 s on 16 vCPUs (Intel Xeon).", "PBEsol stresses of the perfect crystal, for its volume, in the DFT code (1 atoms): 8 s on 8 vCPUs (AMD EPYC).", "PBEsol single points along a jump, with their models in local orbitals, in the DFT code (63 atoms): 576 s on 16 vCPUs (AMD EPYC 9R45).", "RPBE stresses of the perfect crystal, for its volume, in the DFT code (1 atoms): 8 s on 8 vCPUs (AMD EPYC).", "RPBE single points along a jump, with their models in local orbitals, in the DFT code (63 atoms): 1,863 s on 16 vCPUs (Intel Xeon).", "LAK stresses of the perfect crystal, for its volume, in the DFT code (1 atoms): 7 s on 8 vCPUs (AMD EPYC).", "LAK single points along a jump, with their models in local orbitals, in the DFT code (63 atoms): 2,884 s on 16 vCPUs (Intel Xeon).", "r²SCAN residual resistivity in the DFT code (63 atoms): 168 s on 16 vCPUs (Intel Xeon)."]}